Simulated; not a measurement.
{"formula": "TaMoIrPt", "space_group": "Pmmm", "property": "orbital make-up of the electronic states", "method": {"name": "r²SCAN, with Löwdin's projections of the states", "program": "our DFT code", "known_error": "In our tests on 61 crystals, our DFT code and VASP agreed within 0.05 eV on a centre and 1 point on a share nine times in ten, but another choice of orbitals often changes a share by 10 to 60% of itself, and typically moves a centre by 0.1 eV, or by 0.3 for an early metal's d and 0.7 for a metal's p."}, "notes": ["Our DFT code projects the states on free atoms' orbitals, made orthogonal by Löwdin's method, and our own script averages over energy, so counts and shares are approximate.", "A shell's centre is the mean energy of the middle 80% of its filled states, over all its element's atoms, and its marks are the means around their 10% and 90% points. Its count includes its share of the bonds, so a formally empty shell has one too.", "Energies are from the Fermi level, and states are counted down to −12 eV, or −17 for Ta 5d and Mo 4d. A shell may have gaps between its marks, so its centre is a mean and needn't be a level. Weight in a distant band can pull a mark far out, and the centre too.", "Densities of states are of both spins, and are converged to about 5%, except beside narrow peaks and in dips. Those at the Fermi level are averaged over about 0.1 eV, so beside a steep edge they take in its tail.", "The rest of the states lies in shells that aren't named, such as most elements' outer s, or in no orbital, as between the atoms. Most metals' empty p shells aren't projected on, so their neighbours' counts and shares take in part of that weight.", "These states are calculated without spin–orbit coupling, which would split Ir 5d, Pt 5d and Ta 5d."], "values": {"filled_shells": {"Ta 5d": {"electrons_per_atom": 3.9, "centre_eV": -3.06, "lower_mark_eV": -6.1, "upper_mark_eV": -0.7}, "Mo 4d": {"electrons_per_atom": 5.3, "centre_eV": -2.7, "lower_mark_eV": -5.9, "upper_mark_eV": -0.5}, "Ir 5d": {"electrons_per_atom": 7.9, "centre_eV": -3.44, "lower_mark_eV": -5.9, "upper_mark_eV": -1.3}, "Pt 5d": {"electrons_per_atom": 8.7, "centre_eV": -4.43, "lower_mark_eV": -6.2, "upper_mark_eV": -1.9}}, "states_at_the_fermi_level_per_eV_per_atom": 0.44, "mean_states_per_eV_per_atom_in_ranges_from_the_fermi_level": {"−1.5 to 0 eV": 0.81, "−0.3 to 0 eV": 0.49, "0 to 0.3 eV": 0.45, "0 to 1.5 eV": 0.61}, "shares_at_the_fermi_level_percent": {"Mo 4d": 44, "Ta 5d": 19, "Ir 5d": 15, "Pt 5d": 11, "the rest": 11}, "states_at_the_fermi_level_per_eV_per_atom_of_its_element": {"Ta 5d": 0.34, "Mo 4d": 0.77, "Ir 5d": 0.27, "Pt 5d": 0.19}}, "structure": {"cell": {"a": 3.924, "b": 3.931, "c": 3.993}, "sites": [["Ta", "1a", 0, 0, 0], ["Mo", "1f", 0.5, 0.5, 0], ["Ir", "1d", 0.5, 0, 0.5], ["Pt", "1g", 0, 0.5, 0.5]], "relaxed_in": "r²SCAN", "starting_structure": "a calculated one from the Alexandria database"}, "ground_state": {"method": "r²SCAN", "program": "our DFT code", "energy_above_hull_meV_per_atom": 25, "magnetic_order": "none"}, "notes_on_the_results": {"notes": ["Within 1.5 eV of the Fermi level the density of states, per eV and atom and averaged over about 0.1 eV, is highest (1.20) at the lower end of that range. Within 1.5 eV of the Fermi level it is lowest (0.43) at +0.05 eV."]}, "run_times": {"this_property": ["Our DFT code, r²SCAN single point with density of states (4 atoms, 9×9×9 k-mesh, 17×17×17 k-mesh for the density of states): 41 s on 4 vCPUs (AMD EPYC)."]}}